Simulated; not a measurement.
{"material": "amorphous SiO₂/largely crystalline HfO₂ with an oxide layer of 50% Ca and 50% Ta", "family": "dipole layers between amorphous silica and largely crystalline hafnia", "design": {"dopant": "Ta", "codopant": "Ca", "share": 50}, "added_cations_1e14_per_cm2": {"Ca": 3.63, "Ta": 3.63}, "method": "Learned potentials made this structure. NEP89 quenched the two films, and PET-MAD relaxed them, and then, with every mass set to 25 u, melted the middle of the stack at 5000 K, held it at 3200 K for 4.5 ps, cooled it to 1400 K in 9 ps and then to 100 K, and relaxed it. r²SCAN at 500 eV (PAW, Γ point, dipole correction) then relaxed it for up to 12 steps, towards 0.12 eV/Å. Atoms tagged 0 stayed where the potentials put them, and those tagged 2 moved as one body. The undoped stacks' and crystalline oxides' values were calculated beforehand in the DFT code, with the same PAW files. A threshold shift is the vacuum step of a blank, which is the same stack with a layer of HfO₂, less this stack's.", "check_against_measurements": "This method missed its check: for six elements, differences between mean shifts were 0.32 V off, where 0.25 was allowed and predicting no change gives 0.44. That supports a large change's direction, and not its size. The other quantities are unchecked. No measured shift was compared for Ca.", "limits": "There is no silicon channel, gate metal or fixed charge, and the layer was put at the interface by hand. The potentials have no explicit long-range electrostatics. PET-MAD's energies favour large dipoles more than r²SCAN's do, so it probably exaggerates differences between layers. The slab's free faces can set its gap. The melt's height is fixed by an assumed volume for each oxide, which the added thickness mostly repeats.", "note": "This is one small glass. Its step scatters from glass to glass by 0.6 to 1.2 V, depending on the layer, so only the mean of many is a prediction. A state's shares are as the DFT code divides it among the atoms, and another division would give other shares.", "zero_of_the_shifts": "The blank only adds HfO₂ to HfO₂, which should shift nothing, yet its vacuum step lies 0.26 ± 0.05 V from that of the stack with no layer, for an unknown cause. So the zero of these shifts is unsure by about that much, and those from the blank were mostly more negative than the measured ones.", "threshold_shift_of_all_cells_V": {"mean": -0.554, "standard_error": 0.076, "cells": 128, "mean_from_the_stack_with_no_layer": -0.289}, "r2SCAN": {"vacuum_step_hafnia_less_silica_eV": -0.521, "slab_gap_eV": 4.028, "highest_filled_state_shares": {"Si": 0.0, "O": 0.95, "Hf": 0.05, "Ca": 0.0, "Ta": 0.0}, "lowest_empty_state_shares": {"Si": 0.0, "O": 0.4, "Hf": 0.23, "Ca": 0.04, "Ta": 0.32}, "threshold_shift_V": -0.883, "largest_force_left_eV_per_angstrom": 0.088, "dopants": {"Ca": {"effective_coordination_number": 4.83, "oxygen_bond_angstrom": 2.352, "share_of_its_oxygens_on_Si": 0.56, "share_of_its_oxygens_on_Hf": 0.39}, "Ta": {"effective_coordination_number": 4.25, "oxygen_bond_angstrom": 1.895, "share_of_its_oxygens_on_Si": 0.11, "share_of_its_oxygens_on_Hf": 0.72}}, "Si_O_Si_bridges": 44, "oxygens_on_one_Si": 8, "O_O_bonds": 0}, "structure_from_the_learned_potentials": {"cell_angstrom": [10.5, 10.5, 29.0], "elements": "Si O Si O O Si Si O Si O O O O Si O Si O O O O Si O Si O O Si Si Si O O O O Si O O Si O O O Si O O O Si O Si O O O O O O O Si Si O O O O O O O Si Si Si O Si O O Si O O O Hf O O O Hf Hf O Hf O O O O O O O O O O Hf O O O Hf O O O Hf O O O O O Hf O O O Hf O Hf O Hf Hf O Hf O O O O O Hf Hf O Hf Hf O O O Hf O Hf Hf O O Hf O O O Hf O Hf Hf O O Ca O Ta O Ta O Ca O O Ca Ta O Ta O O O O Ca O O", "tags": "0000110001101111111110100001111010101101010011010100110011100000000011001221112122121221222111111121221122212212212212111222111122122112212221111111111111111111111111", "positions_angstrom": [[4.75, 7.036, 8.6], [2.42, 5.132, 5.855], [0.911, 1.338, 6.12], [9.968, 1.146, 5.35], [8.482, 0.826, 11.938], [7.385, 5.702, 9.264], [4.015, 5.354, 6.232], [6.361, 6.863, 8.81], [9.177, 10.267, 5.784], [10.208, 8.18, 9.802], [5.908, 0.284, 11.688], [8.077, 5.046, 7.953], [2.37, 3.824, 12.446], [4.457, 0.576, 10.986], [6.676, 4.615, 10.248], [8.884, 7.916, 10.714], [3.235, 4.272, 10.061], [0.211, 4.829, 13.245], [4.562, 0.75, 9.383], [2.119, 8.682, 9.536], [1.816, 4.707, 9.36], [4.184, 5.686, 7.841], [3.083, 8.316, 10.805], [8.884, 2.545, 8.065], [4.571, 6.675, 5.444], [6.017, 2.934, 6.207], [1.333, 4.062, 6.448], [7.355, 0.156, 10.947], [2.541, 7.524, 12.098], [2.123, 4.541, 15.177], [3.59, 9.784, 11.361], [9.097, 10.41, 7.424], [0.778, 3.866, 12.062], [2.568, 8.235, 5.463], [3.932, 2.011, 11.509], [8.727, 3.839, 7.092], [0.5, 10.398, 12.169], [7.14, 1.077, 9.617], [7.56, 3.459, 6.003], [0.761, 5.29, 14.748], [10.188, 4.301, 6.455], [7.406, 3.861, 12.763], [1.618, 2.688, 5.614], [0.97, 7.788, 8.816], [1.465, 6.242, 8.976], [10.106, 0.96, 11.476], [4.386, 8.223, 7.54], [10.43, 2.47, 12.116], [6.209, 0.022, 7.459], [9.959, 0.893, 9.87], [0.701, 8.116, 7.281], [10.209, 9.089, 5.263], [0.692, 4.33, 10.506], [3.658, 3.597, 11.473], [6.171, 10.5, 5.829], [0.667, 1.459, 7.719], [8.48, 6.468, 10.151], [4.853, 4.476, 12.154], [4.228, 7.387, 10.086], [5.818, 1.536, 5.368], [7.659, 10.104, 5.253], [1.819, 3.884, 7.97], [4.148, 8.184, 5.918], [5.887, 1.155, 8.569], [1.2, 8.951, 5.977], [4.926, 4.071, 5.815], [9.696, 1.158, 8.309], [5.078, 9.391, 5.328], [10.016, 5.05, 15.772], [6.513, 4.806, 11.881], [1.77, 10.483, 5.989], [5.759, 2.565, 7.778], [9.768, 7.506, 18.507], [4.288, 2.498, 23.322], [0.288, 9.502, 21.734], [3.516, 3.182, 18.857], [1.394, 4.271, 20.074], [3.284, 9.954, 18.345], [6.954, 7.748, 22.22], [4.506, 5.666, 18.188], [4.291, 5.997, 23.321], [3.145, 0.749, 23.744], [9.116, 10.341, 19.878], [5.587, 7.746, 23.692], [1.666, 8.863, 17.986], [0.29, 6.0, 21.734], [5.538, 9.501, 21.736], [4.434, 0.564, 19.554], [0.335, 4.248, 23.689], [8.064, 2.498, 21.931], [8.066, 5.998, 21.929], [0.543, 5.997, 19.409], [3.705, 9.339, 16.43], [4.554, 8.492, 18.982], [3.651, 6.531, 15.933], [2.196, 7.899, 16.318], [6.845, 1.021, 20.068], [1.717, 6.186, 17.708], [8.394, 4.248, 23.742], [5.796, 6.166, 19.582], [5.536, 2.499, 21.735], [3.146, 7.749, 23.743], [6.377, 4.286, 19.957], [5.756, 2.087, 17.712], [0.285, 2.497, 21.731], [9.54, 2.497, 23.318], [3.144, 4.249, 23.747], [10.076, 2.155, 18.662], [5.586, 4.247, 23.691], [9.542, 9.497, 23.322], [1.63, 0.427, 19.889], [9.539, 5.997, 23.319], [0.338, 0.749, 23.691], [5.628, 5.985, 16.375], [1.703, 4.248, 22.218], [2.816, 9.499, 21.932], [2.972, 4.656, 17.126], [5.538, 5.998, 21.734], [6.68, 6.392, 12.22], [6.875, 7.792, 20.16], [2.25, 1.064, 17.412], [8.396, 0.75, 23.746], [4.29, 9.498, 23.321], [6.953, 0.748, 22.22], [6.911, 6.665, 17.827], [0.248, 9.295, 19.442], [6.083, 9.606, 19.602], [1.374, 3.481, 17.459], [2.813, 2.499, 21.933], [2.817, 5.997, 21.932], [5.27, 2.438, 19.632], [5.586, 0.75, 23.693], [1.703, 0.748, 22.217], [8.778, 6.424, 17.11], [3.02, 1.163, 14.641], [8.065, 9.499, 21.938], [1.705, 7.748, 22.218], [0.113, 2.019, 15.41], [8.396, 7.746, 23.746], [0.337, 7.75, 23.69], [6.952, 4.248, 22.218], [4.811, 4.105, 16.065], [9.923, 3.333, 17.007], [1.577, 2.402, 19.196], [1.334, 7.691, 20.172], [9.537, 4.937, 18.309], [8.493, 2.328, 13.73], [7.34, 4.675, 16.271], [8.607, 0.619, 18.276], [9.958, 10.184, 17.515], [7.408, 7.5, 13.679], [8.433, 7.277, 15.276], [0.676, 8.479, 13.139], [1.262, 9.47, 15.214], [7.821, 9.161, 10.525], [3.625, 6.005, 13.616], [1.584, 0.799, 15.652], [6.4, 1.823, 14.808], [6.424, 2.946, 16.257], [8.222, 2.186, 16.853], [5.828, 6.7, 14.56], [9.038, 7.808, 12.356], [7.105, 10.013, 17.89], [5.02, 10.454, 14.734], [6.716, 9.147, 13.772], [1.161, 6.875, 14.742]]}, "structure_after_r2SCAN": {"cell_angstrom": [10.5, 10.5, 29.0], "elements": "Si O Si O O Si Si O Si O O O O Si O Si O O O O Si O Si O O Si Si Si O O O O Si O O Si O O O Si O O O Si O Si O O O O O O O Si Si O O O O O O O Si Si Si O Si O O Si O O O Hf O O O Hf Hf O Hf O O O O O O O O O O Hf O O O Hf O O O Hf O O O O O Hf O O O Hf O Hf O Hf Hf O Hf O O O O O Hf Hf O Hf Hf O O O Hf O Hf Hf O O Hf O O O Hf O Hf Hf O O Ca O Ta O Ta O Ca O O Ca Ta O Ta O O O O Ca O O", "tags": "0000110001101111111110100001111010101101010011010100110011100000000011001221112122121221222111111121221122212212212212111222111122122112212221111111111111111111111111", "positions_angstrom": [[4.75, 7.036, 8.6], [2.42, 5.132, 5.855], [0.911, 1.338, 6.12], [9.968, 1.146, 5.35], [8.455, 0.712, 11.908], [7.357, 5.673, 9.252], [4.015, 5.354, 6.232], [6.361, 6.863, 8.81], [9.177, 10.267, 5.784], [10.2, 8.154, 9.804], [5.874, 0.244, 11.621], [8.077, 5.046, 7.953], [2.274, 3.76, 12.368], [4.422, 0.54, 10.94], [6.619, 4.564, 10.184], [8.822, 7.893, 10.643], [3.202, 4.275, 10.046], [0.063, 4.818, 13.053], [4.547, 0.711, 9.34], [2.112, 8.702, 9.505], [1.791, 4.705, 9.345], [4.184, 5.686, 7.841], [3.05, 8.304, 10.781], [8.884, 2.545, 8.065], [4.571, 6.675, 5.444], [6.017, 2.934, 6.207], [1.333, 4.062, 6.448], [7.32, 0.106, 10.893], [2.459, 7.489, 12.03], [1.902, 4.45, 14.99], [3.563, 9.755, 11.355], [9.097, 10.41, 7.424], [0.684, 3.805, 11.961], [2.568, 8.235, 5.463], [3.879, 1.968, 11.449], [8.727, 3.839, 7.092], [0.496, 10.361, 12.14], [7.134, 1.095, 9.61], [7.56, 3.459, 6.003], [0.543, 5.208, 14.587], [10.188, 4.301, 6.455], [7.345, 3.832, 12.695], [1.618, 2.688, 5.614], [0.97, 7.788, 8.816], [1.47, 6.248, 8.981], [10.07, 0.895, 11.454], [4.386, 8.223, 7.54], [10.344, 2.418, 12.046], [6.209, 0.022, 7.459], [9.938, 0.84, 9.851], [0.701, 8.116, 7.281], [10.209, 9.089, 5.263], [0.626, 4.272, 10.41], [3.593, 3.545, 11.436], [6.171, 10.5, 5.829], [0.667, 1.459, 7.719], [8.478, 6.42, 10.114], [4.787, 4.412, 12.116], [4.205, 7.384, 10.074], [5.818, 1.536, 5.368], [7.659, 10.104, 5.253], [1.819, 3.884, 7.97], [4.148, 8.184, 5.918], [5.887, 1.155, 8.569], [1.2, 8.951, 5.977], [4.926, 4.071, 5.815], [9.696, 1.158, 8.309], [5.078, 9.391, 5.328], [9.782, 4.929, 15.568], [6.432, 4.755, 11.815], [1.77, 10.483, 5.989], [5.759, 2.565, 7.778], [9.53, 7.387, 18.29], [4.053, 2.33, 23.049], [0.053, 9.333, 21.461], [3.263, 3.008, 18.607], [1.176, 4.133, 19.814], [3.027, 9.868, 18.121], [6.719, 7.58, 21.946], [4.283, 5.498, 17.966], [4.056, 5.828, 23.048], [2.91, 0.58, 23.471], [8.882, 10.228, 19.628], [5.352, 7.578, 23.418], [1.43, 8.744, 17.774], [0.055, 5.832, 21.46], [5.303, 9.332, 21.462], [4.197, 0.42, 19.35], [0.1, 4.079, 23.415], [7.829, 2.33, 21.657], [7.831, 5.83, 21.655], [0.304, 5.85, 19.187], [3.448, 9.277, 16.197], [4.297, 8.367, 18.672], [3.449, 6.444, 15.74], [1.984, 7.785, 16.134], [6.613, 0.872, 19.762], [1.492, 6.049, 17.488], [8.159, 4.08, 23.468], [5.582, 5.984, 19.342], [5.3, 2.331, 21.462], [2.911, 7.581, 23.47], [6.169, 4.104, 19.689], [5.465, 1.916, 17.42], [0.05, 2.329, 21.458], [9.305, 2.329, 23.045], [2.909, 4.08, 23.473], [9.799, 2.021, 18.432], [5.351, 4.079, 23.418], [9.307, 9.329, 23.049], [1.399, 0.275, 19.634], [9.304, 5.829, 23.046], [0.103, 0.581, 23.418], [5.398, 5.848, 16.166], [1.468, 4.08, 21.945], [2.581, 9.331, 21.658], [2.733, 4.507, 16.932], [5.303, 5.829, 21.461], [6.591, 6.349, 12.076], [6.62, 7.636, 19.895], [1.957, 0.954, 17.18], [8.161, 0.582, 23.473], [4.055, 9.33, 23.047], [6.718, 0.58, 21.947], [6.688, 6.498, 17.607], [-0.004, 9.146, 19.201], [5.829, 9.439, 19.325], [1.101, 3.357, 17.233], [2.578, 2.331, 21.66], [2.582, 5.829, 21.658], [5.035, 2.278, 19.362], [5.351, 0.582, 23.42], [1.468, 0.579, 21.943], [8.555, 6.304, 16.912], [2.764, 1.071, 14.424], [7.83, 9.33, 21.665], [1.47, 7.58, 21.944], [-0.15, 1.913, 15.177], [8.161, 7.577, 23.472], [0.102, 7.581, 23.417], [6.717, 4.08, 21.944], [4.558, 3.987, 15.813], [9.651, 3.21, 16.811], [1.303, 2.258, 18.957], [1.099, 7.54, 19.912], [9.291, 4.811, 18.1], [8.358, 2.226, 13.667], [7.105, 4.527, 16.035], [8.348, 0.466, 18.02], [9.707, 10.065, 17.235], [7.226, 7.466, 13.559], [8.28, 7.212, 15.108], [0.528, 8.378, 13.001], [1.02, 9.352, 15.019], [7.763, 9.131, 10.386], [3.422, 5.894, 13.501], [1.323, 0.684, 15.414], [6.156, 1.722, 14.533], [6.161, 2.814, 15.995], [7.96, 2.046, 16.592], [5.64, 6.632, 14.38], [8.902, 7.82, 12.28], [6.871, 9.82, 17.626], [4.769, 10.363, 14.523], [6.528, 9.105, 13.653], [0.935, 6.786, 14.596]]}, "run_times": ["melt and quench of 2 cells with the learned potential PET-MAD, 64 runs (166 atoms): 2,098 to 5,606 s each on 4 vCPUs (AMD EPYC, Intel Xeon).", "r²SCAN relaxation, 128 runs (166 atoms): 123 to 838 s each on 16 vCPUs (AMD EPYC, Intel Xeon).", "HSE06 single point, 4 runs (166 atoms): 647 to 908 s each on 16 vCPUs (AMD EPYC, Intel Xeon)."]}